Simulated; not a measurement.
{"formula": "BaPd3In5", "space_group": "Cmcm", "property": "electric field gradients and quadrupole couplings", "method": {"name": "r²SCAN", "program": "our DFT code", "known_error": "In our tests on 74 crystals, 83 quadrupole couplings of various elements lay typically 10% from the measured ones, and within 25% four times in five, though small ones can be far off."}, "notes": ["The gradients are for atoms at rest. Vzz is the tensor's principal value of largest size. A coupling is the size of eQVzz/h, for the isotope's tabulated quadrupole moment Q (Stone, IAEA, INDC(NDS)-0833, 2021). A site's number counts its element's sites in the structure's order.", "Spin–orbit coupling is left out, which can move the gradients at and beside In. In our tests it moved some heavy elements' by next to nothing, and Bi's in Bi₂Se₃ by over half."], "caution": "Some of these results are doubtful; see the notes after them.", "structure": {"cell": {"a": 4.427, "b": 13.92, "c": 14.04}, "sites": [["Ba", "4c", 0, 0.1657, 0.25], ["Pd", "4c", 0, 0.8734, 0.25], ["Pd", "8f", 0, 0.3923, 0.5352], ["In", "4a", 0, 0, 0], ["In", "8f", 0, 0.2047, 0.5682], ["In", "8f", 0, 0.4475, 0.1507]], "relaxed_in": "r²SCAN", "starting_structure": "a calculated one from the Alexandria database"}, "values": {"sites": {"Ba": {"Vzz_1e21_V_per_m2": 0.24, "asymmetry": 0.83, "isotope": "137Ba", "quadrupole_coupling_size_MHz": 1.35, "highest_NQR_line_MHz": 0.751}, "Pd1": {"Vzz_1e21_V_per_m2": 2.49, "asymmetry": 0.91, "isotope": "105Pd", "quadrupole_coupling_size_MHz": 39.7, "highest_NQR_line_MHz": 10.7}, "Pd2": {"Vzz_1e21_V_per_m2": -2.45, "asymmetry": 0.42, "isotope": "105Pd", "quadrupole_coupling_size_MHz": 39.2, "highest_NQR_line_MHz": 11.4}, "In1": {"Vzz_1e21_V_per_m2": 20.4, "asymmetry": 0.28, "Vzz_axis": "at 88° to its shortest bond (to Pd)", "isotope": "115In", "quadrupole_coupling_size_MHz": 381, "highest_NQR_line_MHz": 63.2}, "In2": {"Vzz_1e21_V_per_m2": -9.46, "asymmetry": 0.78, "Vzz_axis": "towards a neighbouring Pd", "isotope": "115In", "quadrupole_coupling_size_MHz": 177, "highest_NQR_line_MHz": 27.9}, "In3": {"Vzz_1e21_V_per_m2": -7.85, "asymmetry": 0.15, "Vzz_axis": "at 37° to its shortest bond (to Pd)", "isotope": "115In", "quadrupole_coupling_size_MHz": 147, "highest_NQR_line_MHz": 24.4}}}, "ground_state": {"method": "r²SCAN", "program": "our DFT code", "energy_above_hull_meV_per_atom": 53, "magnetic_order": "none"}, "notes_on_the_results": {"notes": ["By Löwdin's projections, In1's p orbital along the axis of Vzz holds 0.55 electrons, and the two across it 0.76 each on average; In2's p orbital along the axis of Vzz holds 0.74 electrons, and the two across it 0.66 each on average; In3's p orbital along the axis of Vzz holds 0.74 electrons, and the two across it 0.68 each on average. These counts move charge from anions to cations, so they compare only between sites with like neighbours, and to about 0.03 electron. In our tests such counts followed large changes of a gradient, but not always those of about 10%.", "The gradient at Pd1 and Pd2 is what is left of large parts that cancel. In our repeats of gradients over 0.3 × 10²¹ V/m² that passed our other checks, our DFT code's and VASP's sizes differed by over a quarter at 3 of 36 sites of Pd and 12 of 55 of Pt.", "At Ba, Pd1 and Pd2, a coarser mesh of k-points may change the gradient by up to a quarter, or by 0.04 × 10²¹ V/m² where it is small.", "Where the asymmetry is near 1, Vzz's sign and axis say little."]}, "run_times": {"this_property": ["Our DFT code, r²SCAN single point with electric field gradients, 2 runs (18 atoms): 20 s (216 k-points) and 42 s (450 k-points) on 16 vCPUs (Intel Xeon).", "Our DFT code, r²SCAN single point (18 atoms, 216 k-points): 46 s on 16 vCPUs (Intel Xeon).", "Together these used 29 vCPU-minutes."]}}